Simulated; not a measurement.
{"formula": "Rb2PtSb2", "space_group": "Cmcm", "property": "relaxed structure and formation energy", "method": {"name": "r²SCAN+rVV10", "program": "our DFT code"}, "notes": ["A learned potential took the relaxation's first steps, and DFT finished it. No distortion of lower symmetry was looked for, except any that an order of spins or orbitals brings, so the crystal may be unstable against one.", "The values with spin–orbit coupling rest on a further run, with no atom moved. All the others leave it out. In our tests on six compounds, our DFT code and VASP differed by 0.01 eV per atom on average in the coupling's effect on the formation energy.", "The hull is built from a list of measured and predicted phases of these elements, in the same method. Most of those were relaxed by a learned potential and then loosely by DFT, which in a few left the potential's cell as it was.", "In our tests the cohesive energies of 22 transition metals missed by 0.4 eV per atom on average, and a compound carries its elements' errors in proportion.", "A label such as Rb1 counts that element's sites, in the structure's order.", "The formation energy is relative to bcc Rb, fcc Pt and rhombohedral Sb.", "Our list of phases has no other structure of this formula, so none was compared.", "Without spin–orbit coupling, a narrow gap in r²SCAN+rVV10 of a compound of Sb, Te, Hg or Tl can be too wide as well as too narrow."], "values": {"formation_energy_eV_per_atom": -0.556, "energy_above_hull_meV_per_atom": 0, "cohesive_energy_eV_per_atom": 3.23, "band_gap_eV": 0.8, "gap_is_direct": true, "least_direct_gap_eV": 0.8, "density_g_per_cm3": 5.8, "volume_Å3_per_atom": 34.91, "magnetic_order": "none", "formation_energy_with_spin_orbit_eV_per_atom": -0.537, "band_gap_with_spin_orbit_eV": 0.75, "least_direct_gap_with_spin_orbit_eV": 0.75, "dimensions_of_bonding": 3, "is_polar": false, "nearest_neighbours_Å": {"Pt–Sb": 2.66, "Rb–Pt": 3.32, "Rb–Sb": 3.65}, "neighbours": {"Rb1": "2 Pt at 3.32 Å, 6 Sb (2 at 3.65 and 4 at 3.84 Å) and 4 Rb (2 at 3.86 and 2 at 4.47 Å)", "Rb2": "6 Sb (2 at 3.71 and 4 at 3.97 Å), 6 Rb (2 at 3.86, 2 at 4.42 and 2 at 4.47 Å) and 4 Pt at 4.21 Å [2 more Sb at 4.57 Å]", "Pt": "4 Sb at 2.66 Å, 2 Pt at 3.32 Å and 2 Rb at 3.32 Å", "Sb": "2 Pt at 2.66 Å, 1 Sb at 2.81 Å and 6 Rb at 3.65 to 3.97 Å [2 more Rb at 4.57 to 4.64 Å]"}, "lowest_mixture_of_other_formulas": [{"formula": "RbPtSb", "space_group": "P2_1/c", "share_of_atoms": 0.6, "formation_energy_eV_per_atom": -0.536, "structure_is_from": "Alexandria"}, {"formula": "RbSb", "space_group": "P2_1/c", "share_of_atoms": 0.4, "formation_energy_eV_per_atom": -0.569, "structure_is_from": "the Materials Project"}], "energy_above_that_mixture_meV_per_atom": -7}, "structure": {"cell": {"a": 7.169, "b": 14.69, "c": 6.63}, "sites": [["Rb", "4c", 0, 0.1962, 0.25], ["Rb", "4c", 0, 0.5994, 0.25], ["Pt", "4a", 0, 0, 0], ["Sb", "8g", 0.196, 0.8951, 0.25]], "relaxed_in": "r²SCAN+rVV10", "before_relaxation": {"source": "a calculated one from the Alexandria database", "space_group": "Cmcm", "cell": {"a": 7.311, "b": 15.033, "c": 6.716}, "sites": [["Rb", "4c", 0, 0.1977, 0.25], ["Rb", "4c", 0, 0.5958, 0.25], ["Pt", "4a", 0, 0, 0], ["Sb", "8g", 0.195, 0.8969, 0.25]]}}, "notes_on_the_results": {"notes": ["The relaxed crystal is itself among the listed phases, one built by analogy with a form of Cs₂PtSb₂.", "No moments survive from a start with parallel spins.", "The band gap is direct, at the zone-boundary point k = (0.5, 0.5, 0). Here k is in the reciprocal axes of the conventional cell."], "on_the_method": {"known_error": "On compounds with a large volume per atom in our tests, it missed measured formation enthalpies by 0.06 eV per atom and volumes by 1.7% on average. Its competing phases and elements may have used any of our builds. Put on one zero, their energies agreed within 0.13 meV per atom in nine of ten, but about one magnetic run in fifty ended in another state."}}, "run_times": {"relaxation_and_ground_state": ["The learned potential PET-MAD, first guess at the structure, which DFT may not use (10 atoms): 12 s on 4 vCPUs (AMD EPYC).", "Our DFT code, r²SCAN+rVV10 single point, 4 runs (10 atoms): from 10 s (36 k-points) to 24 s (120 k-points) on 4 vCPUs, summing to 69 s.", "Our DFT code, r²SCAN+rVV10 relaxation (10 atoms, 36 k-points, 7 steps): 33 s on 4 vCPUs (Intel Xeon).", "Our DFT code, r²SCAN+rVV10 relaxation (10 atoms, 48 k-points, 5 steps): 13 s on 16 vCPUs (Intel Xeon).", "Our DFT code, r²SCAN+rVV10 single point with band energies, 2 runs (10 atoms, 90 k-points): 12 s (bands at 37 k-points) and 17 s (bands at 86 k-points) on 16 vCPUs (Intel Xeon).", "Our DFT code, r²SCAN+rVV10+SOC single point with band energies (10 atoms, 36 k-points, bands at 12 k-points): 11 s on 16 vCPUs (Intel Xeon).", "Together these used 22 vCPU-minutes."]}}